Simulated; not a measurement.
{"formula": "BiVO4", "space_group": "I4_1/amd", "property": "a calculation that gave no result", "of": {"calculation": "a search for hops corrected by DFT", "settings": {"ion": "Bi", "by": "interstitial", "directions": 1}}, "method": {"name": "a search for hops corrected by DFT, for the crystal as relaxed in r²SCAN", "program": "UPET 0.3.1, and the DFT code"}, "notes": ["The remaining notes are on the crystal's structure and ground state.", "With spin–orbit coupling a gap in r²SCAN is usually too narrow, so it needn't be nearer the real one than the gap without."], "structure": {"origin_choice": 2, "cell": {"a": 7.303, "c": 6.441}, "sites": [["Bi", "4a", 0, 0.75, 0.125], ["V", "4b", 0, 0.25, 0.375], ["O", "16h", 0, 0.0689, 0.2059]], "relaxed_in": "r²SCAN", "starting_structure": "a measured one from the Crystallography Open Database"}, "ground_state": {"method": "r²SCAN", "program": "dft", "energy_above_hull_meV_per_atom": 0, "magnetic_order": "none"}, "notes_on_the_results": {"notes": ["No barrier is given for interstitial Bi, since DFT didn't settle the saddle in 10 steps from the learned potential's structure. The search ran in the learned potential PET-MAD, in a supercell of 48 atoms that repeats every 9.7 Å, with the crystal's lattice held. The interstitial is made by adding Bi³⁺, against a uniform background charge. A real interstitial may take a lower charge than that. As the potential relaxes it in this supercell, without DFT, the interstitial can rest in several forms. Form A is a pair of Bi atoms 2.92 Å apart that share one Bi site. Form B, which is 0.60 eV higher, is at (0.25, 0.01, 0.53), with 6 O at 2.30 to 2.48 Å, 2 V at 3.00 Å and 3 Bi at 3.07 to 3.53 Å. In r²SCAN, form B is the lowest, and form A is 0.80 eV higher. Energies are counted from the interstitial's lowest form, and the potential's values, in the same supercell, are in brackets. Those values, all of the potential's other figures below and the lengths of the hops come from structures that the potential relaxed and DFT didn't. The potential's figures are counted from its own lowest form, which it puts 0.60 eV below the one that is lowest in r²SCAN. The interstitial's hops calculated in r²SCAN are one from form B to form B, of 1.62 Å, with its saddle at 0.17 eV (0.73); one from form B to form A, in which 2 atoms move together, by 1.44 and 1.21 Å, at 1.72 eV (0.75). DFT's steps broke off before they had settled the saddle at 1.72 eV, so that energy is only the last step's, and is no result. The potential's own energies, on structures that it relaxed and DFT didn't, give 0.73 eV in this supercell. Taken as they stand, DFT's give a path along c at 0.17 eV. That figure comes from a run that broke down, so it is no result. As the potential relaxes it, form B has equivalent places 0.4 Å apart, which the search counts as one. No saddle was sought for the step between them, so if the path needs that step, the barrier may be higher. The potential's own figures are also in doubt, since the interstitial's forms shift against each other by 1.70 eV between supercells of 48 and 288 atoms. Within one search, any second potential only recalculates the energies, with no atom moved, and its figures aren't given here.", "The remaining notes are on the crystal's structure and ground state.", "Without spin–orbit coupling, a wide gap in r²SCAN of an oxide of Bi is typically within about 10% of the measured edge of absorption."]}, "run_times": {"this_calculation": ["The learned potential PET-MAD, relaxations and nudged elastic bands for an interstitial's hops, then single points of the smaller cell in PET-OMat (49 atoms, at least 2 paths, minima and saddles relaxed again with 289 atoms): 8.1 min on 16 vCPUs (AMD EPYC).", "The learned potential PET-MAD, finite-difference Hessian to precondition DFT's steps, 4 runs (49 atoms): 32 to 48 s each on 4 vCPUs (AMD EPYC), summing to 2.9 min.", "r²SCAN single point, 3 runs (49 atoms, 1 k-point, charged cell): 14 to 16 s each on 4 vCPUs (AMD EPYC), summing to 45 s.", "r²SCAN single point, 23 runs (49 atoms, 1 k-point, charged cell): 10 to 14 s each on 4 vCPUs (AMD EPYC), summing to 4.6 min.", "Together these used 2.7 vCPU-hours."]}}